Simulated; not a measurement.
{"formula": "Y2CuGa5", "space_group": "I4mm", "property": "optical response and colour of a metal", "method": {"name": "r²SCAN", "program": "dft", "known_error": "In our tests on 21 metals, its reflectance near 633 nm missed the measured one by 4 percentage points in the median, but by 19 to 28 in copper, TiN and AuAl₂, and in an earlier test by 38 in VN."}, "notes": ["The spectrum is that of independent particles, without local fields or spin–orbit coupling. The free electrons' damping isn't calculated, but taken as 0.1 eV. The transitions between bands are smeared by 0.1 eV, and their lifetimes, which would smooth peaks and dips, are left out.", "A reflectance is a flat surface's at normal incidence, and the colour is that of its mirror reflection in daylight. They and ε are means over polarisations. The film is free-standing and has that mean ε, and the sunlight is AM1.5G. The sphere is far smaller than the wavelength, and a value for a range is a mean over photon energy.", "The lowest plasmon is taken as the first energy at which ε₁ rises through zero with an ε₂ under 2, or under 5 if that zero is sharp. The strongest peak of energy loss can lie far higher. Over 8 eV ε₁ often grazes zero, so the plasmon can be many eV wide, and another zero could have counted. Its energy hasn't been tested against measurement."], "structure": {"cell": {"a": 5.924, "c": 8.696}, "sites": [["Y", "4b", 0, 0.5, 0], ["Cu", "2a", 0, 0, 0.1376], ["Ga", "2a", 0, 0, 0.4648], ["Ga", "8c", 0.2248, 0.2248, 0.7468]], "relaxed_in": "r²SCAN", "starting_structure": "a calculated one from the Alexandria database"}, "values": {"unscreened_plasma_energy_of_free_electrons_eV": 3.9, "least_unscreened_plasma_energy_over_polarisations_eV": 3.83, "polarisation_of_plasmon_and_onset": "none, as they are those of the mean ε", "lowest_plasmon_eV": 13.99, "interband_onset_eV": null, "reflectance_percent": {"450 nm": 67, "550 nm": 67, "633 nm": 66, "650 nm": 66}, "permittivity_at_633_nm": {"ε1": -7.7, "ε2": 35}, "interband_ε2": {"0.5 eV": 40, "0.75 eV": 38, "1 eV": 52, "1.25 eV": 42, "1.5 eV": 42, "2 eV": 34, "3 eV": 13, "5 eV": 7.4}, "plasmonic_quality_−ε1/ε2_at_633_nm": 0.22, "colour_CIELAB": {"L*": 85, "a*": -1, "b*": 0, "C*": 1}, "sunlight_absorbed_by_an_opaque_piece_percent": 35, "daylight_through_a_10_nm_film_percent": 13, "width_of_hyperbolic_range_eV": 0.0, "absorption_of_a_small_sphere_in_water_um2_per_um3": {"400 to 700 nm": 11, "700 to 1350 nm": 3.1}, "mean_interband_ε2_from_800_to_2500_nm": 43}, "ground_state": {"method": "r²SCAN", "program": "dft", "energy_above_hull_meV_per_atom": 144, "magnetic_order": "none"}, "notes_on_the_results": {"notes": ["The free electrons' plasma energy is 3.90 eV (3.9 across c and 3.8 along c). The mean ε₁ first rises through zero at 0.60 eV, but with an ε₂ of 43 that is too damped to count as a plasmon. The lowest zero that is sharp, or has little loss, is the plasmon at 13.99 eV.", "Up to 8 eV, the mean ε₂ of the transitions between bands has a local peak of 51 at 1.0 eV. It is already over 1 at 0.3 eV, the lowest energy that is looked at, so no onset is given. A clear window, in which it stays under 1 just above the plasmon, is looked for only where the plasmon lies under 5 eV.", "At 633 nm, depending on the polarisation, it reflects 67% across c and 64% along c, a contrast of 3 points.", "The absorption of a small sphere of it in water has no strong, clear peak between 0.5 and 5 eV, but rises to 72 μm² per μm³ by 5 eV. The sphere's plasmon needs ε₁ near −3.5 and a small ε₂.", "From 0.58 eV to 0.68 eV, ε₁ is negative for one polarisation and positive for another, and that is the widest of several such stretches. But to count as hyperbolic it has to be larger in size than ε₂ in both, and no such range is 0.05 eV wide. Within that stretch it comes nearest at 0.61 eV, where ε is 5.8 + 39i across c and −7.9 + 50i along c."]}, "run_times": {"this_property": ["r²SCAN single point with independent-particle optics (8 atoms, 432 k-points, 110 bands, k·p interpolation between the k-points): 2.2 min on 4 vCPUs (Intel Xeon)."]}}